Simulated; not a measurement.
{"formula": "GaSe2", "space_group": "P1", "property": "relaxed structure and formation energy", "method": {"name": "r²SCAN+rVV10", "program": "dft", "known_error": "On layered crystals in our tests, it missed measured formation enthalpies by 0.08 eV per atom and volumes by 1.9% on average. Its competing phases and elements may have used any of our builds. Put on one zero, their energies agreed within 0.13 meV per atom in nine of ten, but about one magnetic run in fifty ended in another state."}, "notes": ["A learned potential took the relaxation's first steps, and DFT finished it. No distortion of lower symmetry was looked for, except any that an order of spins or orbitals brings, so the crystal may be unstable against one.", "The hull is built from a list of measured and predicted phases of these elements, in the same method. Most of those were relaxed by a learned potential and then loosely by DFT, which in a few left the potential's cell as it was.", "A label such as Ga1 counts that element's sites, in the structure's order.", "The formation energy is relative to α-Ga and trigonal Se.", "The gap in r²SCAN+rVV10 is typically 20 to 30% too narrow, by our tests."], "values": {"formation_energy_eV_per_atom": -0.461, "energy_above_hull_meV_per_atom": 118, "cohesive_energy_eV_per_atom": 3.27, "band_gap_eV": 1.42, "gap_is_direct": false, "least_direct_gap_eV": 1.57, "density_g_per_cm3": 4.97, "volume_Å3_per_atom": 25.36, "magnetic_order": "none", "dimensions_of_bonding": 2, "is_polar": true, "nearest_neighbours_Å": {"Ga–Se": 2.37, "Se–Se": 2.4}, "neighbours": {"Ga1": "6 Se at 2.45 to 3.11 Å [1 more Se at 3.63 Å]", "Ga2": "4 Se (1 at 2.37, 1 at 2.41 and 2 at 2.45 Å) [GaSe₄ tetrahedron, angles 99 to 123°]", "Se1": "3 Ga (2 at 2.45 and 1 at 2.52 Å)", "Se2": "3 Ga (1 at 2.41, 1 at 2.45 and 1 at 2.80 Å, the nearest two 83° apart)", "Se3": "2 Ga at 2.37 and 3.11 Å and 1 Se at 2.40 Å", "Se4": "1 Se at 2.40 Å and 2 Ga at 2.46 and 2.72 Å"}, "shortest_distances_of_other_pairs_Å": {"Ga–Ga": 3.21}, "lowest_mixture_of_other_formulas": [{"formula": "Ga2Se3", "space_group": "Cc", "share_of_atoms": 0.833, "formation_energy_eV_per_atom": -0.694, "structure_is_from": "the Materials Project"}, {"formula": "Se", "share_of_atoms": 0.167}], "energy_above_that_mixture_meV_per_atom": 118}, "structure": {"cell": {"a": 3.733, "b": 5.963, "c": 7.395, "alpha": 74.61, "beta": 85.12, "gamma": 73.46}, "sites": [["Ga", "1a", 0, 0, 0], ["Ga", "1a", 0.4042, 0.018, 0.3603], ["Se", "1a", 0.03, 0.7507, 0.335], ["Se", "1a", 0.2912, 0.2963, 0.054], ["Se", "1a", 0.3507, 0.1966, 0.6148], ["Se", "1a", 0.6562, 0.8239, 0.8303]], "relaxed_in": "r²SCAN+rVV10", "before_relaxation": {"source": "a calculated one from the Alexandria database", "space_group": "P1", "cell": {"a": 3.799, "b": 6.391, "c": 7.535, "alpha": 74.14, "beta": 86.49, "gamma": 73.06}, "sites": [["Ga", "1a", 0, 0, 0], ["Ga", "1a", 0.4316, 0.0065, 0.3547], ["Se", "1a", 0.0574, 0.7535, 0.3313], ["Se", "1a", 0.2997, 0.2781, 0.0482], ["Se", "1a", 0.356, 0.1756, 0.6072], ["Se", "1a", 0.6635, 0.8302, 0.8312]]}}, "notes_on_the_results": {"notes": ["Through its 6 Se, Ga1 shares edges with 4 Ga, and a corner with 1 Ga (Ga–Se–Ga 123°). Through its 4 Se, Ga2 shares edges with 2 Ga, and corners with 3 Ga (Ga–Se–Ga 99 to 123°).", "The strongest bonds, judged by their lengths, form layers, and the shortest contact between those is Se–Se at 3.34 Å.", "Another structure of this formula, one from the Materials Project in space group I-43m, lies 130 meV per atom above the crystal.", "No moments survive from a start with parallel spins.", "The band gap is indirect, from a point near k = (0.04, −0.41, 0.08) to the zone-boundary point k = (0.5, 0.5, 0.5). The least direct gap lies at the zone-boundary point k = (0, 0.5, 0). Here k is in the reciprocal axes of the conventional cell."]}, "run_times": {"relaxation_and_ground_state": ["The learned potential PET-MAD, first guess at the structure, which DFT may not use (6 atoms): 11 s on 4 vCPUs (AMD EPYC).", "r²SCAN+rVV10 single point (6 atoms, 72 k-points, spin-polarised): 22 s on 4 vCPUs (AMD EPYC).", "r²SCAN+rVV10 relaxation, 2 runs (6 atoms): 17 s (72 k-points, 12 steps) and 27 s (300 k-points, 7 steps) on 16 vCPUs (AMD EPYC).", "r²SCAN+rVV10 single point with band energies (6 atoms, 72 k-points, bands at 250 k-points): 10 s on 16 vCPUs (AMD EPYC).", "r²SCAN+rVV10 single point with band energies, 2 runs (6 atoms, 72 k-points): 12 s (bands at 30 k-points) and 16 s (bands at 52 k-points) on 4 vCPUs (AMD EPYC).", "Together these used 18 vCPU-minutes."]}}